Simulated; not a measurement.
{"formula": "ZrS3", "space_group": "P2_1/m", "property": "Seebeck coefficient against doping and temperature", "of": {"carriers": "electrons"}, "method": {"name": "Boltzmann equation at a constant relaxation time, on r²SCAN's bands with spin–orbit coupling and without rVV10", "program": "The DFT code and BoltzTraP2 26.3.1", "known_error": "In our only tests with gaps over 1 eV in r²SCAN, on three oxides and TiCoSb, whose gaps reach 2.2 eV, it fell short of all 14 measured coefficients, typically by a third. Our checks add no k-points between the lines that a note describes, so a value can occasionally be off by several times what they show, above all where many bands cross near an edge, as in a supercell."}, "notes": ["Each mass is that of one parabolic band with as many electrons and the same conductivity or Seebeck coefficient.", "While one sign of carrier conducts, the coefficient depends on how the relaxation time changes with energy, and not on its length. The second set of values has scattering in proportion to the density of states, which in doped crystals missed measurements by more, nearly always falling short, and sometimes had the wrong sign.", "Doping only moves the Fermi level in the static crystal's bands, which is crude at 10²¹ per cm³. Phonon drag and polarons are left out, and whether the crystal can be so doped or so heated isn't calculated.", "The remaining notes are on the crystal's structure and ground state.", "The gap in r²SCAN+rVV10 is typically 20 to 30% too narrow, by our tests."], "caution": "Some of these results are doubtful; see the notes after them.", "values": {"net_doping_per_cm3": [1e+18, 1e+19, 1e+20, 1e+21], "seebeck_coefficient_microvolt_per_K": {"300 K": [-526, -329, -146, -36], "600 K": [-606, -408, -214, -79], "900 K": [-661, -464, -270, -126]}, "seebeck_coefficient_with_scattering_by_density_of_states_microvolt_per_K": {"300 K": [-482, -288, -119, 13], "600 K": [-570, -373, -183, -11], "900 K": [-612, -414, -219, -42]}, "seebeck_coefficient_by_axis_microvolt_per_K": {"best conducting": {"300 K": [-530, -333, -149, -34], "600 K": [-609, -411, -217, -70], "900 K": [-658, -461, -266, -107]}, "second": {"300 K": [-521, -325, -142, -40], "600 K": [-602, -404, -212, -109], "900 K": [-677, -480, -289, -180]}, "third": {"300 K": [-482, -284, -88, -51], "600 K": [-543, -345, -150, -84], "900 K": [-594, -403, -212, -124]}}, "conductivity_over_relaxation_time_1e18_per_ohm_m_s": {"300 K": [0.034, 0.34, 3.3, 27], "600 K": [0.032, 0.32, 3.1, 26], "900 K": [0.03, 0.3, 2.9, 26]}, "conductivity_over_relaxation_time_by_axis_1e18_per_ohm_m_s": {"best conducting": {"300 K": [0.074, 0.74, 7.3, 64], "600 K": [0.072, 0.72, 7.1, 61], "900 K": [0.068, 0.68, 6.7, 57]}, "second": {"300 K": [0.023, 0.23, 2.2, 16], "600 K": [0.021, 0.21, 2.0, 17], "900 K": [0.02, 0.2, 2.0, 20]}, "third": {"300 K": [0.0043, 0.042, 0.31, 0.83], "600 K": [0.0026, 0.026, 0.21, 0.85], "900 K": [0.0018, 0.018, 0.16, 0.9]}}, "undoped_seebeck_coefficient_microvolt_per_K": {"900 K": -254}, "undoped_seebeck_coefficient_with_scattering_by_density_of_states_microvolt_per_K": {"900 K": -689}, "undoped_seebeck_coefficient_by_axis_microvolt_per_K": {"best conducting": {"900 K": -244}, "second": {"900 K": -519}, "third": {"900 K": 560}}, "undoped_conductivity_over_relaxation_time_1e18_per_ohm_m_s": {"900 K": 0.0015}, "undoped_conductivity_over_relaxation_time_by_axis_1e18_per_ohm_m_s": {"best conducting": {"900 K": 0.0035}, "second": {"900 K": 0.00087}, "third": {"900 K": 0.00024}}, "undoped_carriers_of_each_sign_per_cm3": {"900 K": 3.4e+16}, "fermi_level_above_the_conduction_band_bottom_eV": {"300 K": [-0.09, -0.03, 0.05, 0.29], "600 K": [-0.24, -0.12, 0.01, 0.27], "900 K": [-0.41, -0.23, -0.04, 0.24]}, "conductivity_mass_in_electron_masses": {"300 K": [0.84, 0.84, 0.86, 1.1], "600 K": [0.89, 0.89, 0.9, 1.1], "900 K": [0.94, 0.94, 0.96, 1.1]}, "seebeck_mass_in_electron_masses": {"300 K": [1.3, 1.3, 1.3, 1.2], "600 K": [1.2, 1.2, 1.2, 1.4], "900 K": [1.2, 1.2, 1.2, 1.6]}, "highest_power_factor_over_relaxation_time_1e10_W_per_m_K2_s": {"300 K": 7.0, "600 K": 16, "900 K": 41}, "doping_at_that_power_factor_per_cm3": {"300 K": 9e+19, "600 K": 1e+21, "900 K": 1e+21}, "seebeck_coefficient_at_that_power_factor_microvolt_per_K": {"300 K": -151, "600 K": -79, "900 K": -126}, "with_a_coefficient_of_at_least_100_microvolt_per_K": {"highest_power_factor_over_relaxation_time_1e10_W_per_m_K2_s": {"600 K": 16}, "doping_at_that_power_factor_per_cm3": {"600 K": 2e+20}, "seebeck_coefficient_at_that_power_factor_microvolt_per_K": {"600 K": -155}}, "gap_of_these_bands_eV": 1.45}, "structure": {"cell": {"a": 5.147, "b": 3.637, "c": 9.014, "beta": 97.38}, "sites": [["Zr", "2e", 0.2153, 0.25, 0.3453], ["S", "2e", 0.0274, 0.25, 0.8284], ["S", "2e", 0.626, 0.25, 0.8316], ["S", "2e", 0.7375, 0.25, 0.4456]], "relaxed_in": "r²SCAN+rVV10", "starting_structure": "a calculated one from the Materials Project"}, "ground_state": {"method": "r²SCAN+rVV10", "program": "dft", "energy_above_hull_meV_per_atom": 0, "magnetic_order": "none"}, "notes_on_the_results": {"notes": ["The bands have a gap of 1.45 eV, against a gap of 1.46 eV without spin–orbit coupling.", "Within 0.3 eV of their bottom, the conduction bands have minima at the zone-boundary point k = (0, 0, 0.5) (one valley) and at the zone-boundary point k = (0.5, 0, 0) (one valley, 0.27 eV higher). Here k is in the reciprocal axes of the conventional cell. Valleys with a barrier of under 15 meV between them count as one. Where two bands cross, the interpolation can make the crossing look like a valley.", "The sums count the calculated bands' states within 1.2 eV of the band edges, with BoltzTraP2's limit on the Fermi function's argument (fd._FD_XMAX) set to 60. For the second set, our script finds the mean squared velocity at each energy in bins of 0.005 meV, on up to eight randomly shifted k-meshes.", "BoltzTraP2 interpolated the bands from 693 k-points that symmetry leaves distinct, and misses further points near the edges by about 1 meV. The crystal's lattice planes lie up to 8.9 Å apart, so each k-point near a band edge was put on a line of 12 across the zone, at right angles to those planes. As a check, the sums were repeated with lines of half as many, and with a Fourier series that is smoother from one line to the next, each time with other random shifts. That changes the given tables of Seebeck coefficients and conductivities by 2% or less, with a coefficient's size taken as at least 86 μV/K and at most 500.", "The undoped values hang on the gap, and the coefficient above all on the assumption that electrons and holes have the same relaxation time. At 900 K they hold only for a perfect crystal, since a real one's defects can outnumber so few carriers. At 300 and 600 K so few carriers cross the gap that they aren't given.", "The values without an axis are for grains of all orientations side by side. In so low a symmetry the axes are the conductivity's principal ones, which are found anew at each doping and temperature. It can conduct under 5% as well along the third as it does at best, so the coefficient there is of little use, and a few carriers of the other sign can set it.", "The highest power factor is sought among the dopings of 10¹⁷ to 10²¹ per cm³ that give the coefficient the carriers' own sign, and leave the Fermi level within 0.5 eV of the gap. At 600 and 900 K it is still rising at one of those limits. At 600 K its coefficient is under 100 μV/K in size, so the carriers' own conduction of heat would leave a poor thermoelectric."]}, "run_times": {"this_property": ["r²SCAN single point, 2 runs (8 atoms): 2 s (60 k-points) and 5 s (210 k-points) on 4 vCPUs (AMD EPYC).", "r²SCAN single point with band energies, 3 runs (8 atoms, 60 k-points): from 3 s (bands at 10 k-points) to 6 s (bands at 125 k-points) on 4 vCPUs (AMD EPYC), summing to 13 s.", "r²SCAN+SOC single point with band energies, 3 runs (8 atoms, 60 k-points): from 39 s (bands at 66 k-points) to 43 s (bands at 172 k-points) on 16 vCPUs, summing to 2.0 min.", "r²SCAN+SOC single point with band energies, 2 runs (8 atoms, 60 k-points): 5.5 min (bands at 166 k-points) and 7.2 min (bands at 167 k-points) on 4 vCPUs (Intel Xeon).", "BoltzTraP2, band interpolation and Boltzmann transport, 3 runs (8 atoms, 11 bands): from 12 s to 16 s (both of those: 693 irreducible k-points) on 4 vCPUs (AMD EPYC), summing to 43 s.", "BoltzTraP2, band interpolation and search for valleys (8 atoms, 11 bands, 366 irreducible k-points): 4 s on 4 vCPUs (AMD EPYC).", "Together these used 88 vCPU-minutes."]}}